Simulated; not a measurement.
{"formula": "GdYCu2O2Te2", "space_group": "P4mm", "property": "electric field gradients and quadrupole couplings", "method": {"name": "r²SCAN", "program": "dft", "known_error": "In our tests on 74 crystals, none a known magnet or with a U, 83 quadrupole couplings lay typically 10% from the measured ones, but small ones can be far off, and in four salts with nearly degenerate d orbitals Fe's Mössbauer splittings were mostly 1.6 to 3 times too large."}, "notes": ["The gradients are for atoms at rest. Vzz is the tensor's principal value of largest size. A coupling is the size of eQVzz/h, for the isotope's tabulated quadrupole moment Q (Stone, IAEA, INDC(NDS)-0833, 2021). A site's number counts its element's sites in the structure's order.", "Spin–orbit coupling is left out, which can move the gradients at and beside Gd and Te. In our tests it moved some heavy elements' by next to nothing, and Bi's in Bi₂Se₃ by over half.", "The gradient at Gd is less sure than the known error says: in our tests on three metals, Gd's was 0.4 to 1.6 times the measured one.", "The gradients are those of the magnetic state, whose order, uneven filling of the orbitals or slight distortion can give a site a gradient or an asymmetry that the structure's symmetry forbids. Where it makes a site's atoms differ, the largest is given. An NQR line leaves out the hyperfine field of that order, which would split it.", "The remaining notes are on the crystal's structure and ground state.", "The gap in r²SCAN is typically 20 to 30% too narrow, by our tests.", "With spin–orbit coupling a gap in r²SCAN is usually too narrow, so it needn't be nearer the real one than the gap without.", "r²SCAN can choose the wrong magnetic order, or give one to a crystal that really has none."], "structure": {"cell": {"a": 4.002, "c": 9.385}, "sites": [["Gd", "1a", 0, 0, 0], ["Y", "1b", 0.5, 0.5, 0.2319], ["Cu", "2c", 0.5, 0, 0.6176], ["O", "2c", 0.5, 0, 0.1196], ["Te", "1a", 0, 0, 0.4328], ["Te", "1b", 0.5, 0.5, 0.802]], "relaxed_in": "r²SCAN", "starting_structure": "a calculated one from the Open Quantum Materials Database"}, "values": {"sites": {"Gd": {"Vzz_1e21_V_per_m2": 15.4, "asymmetry": 0.0, "isotope": "155Gd", "quadrupole_coupling_size_MHz": 474, "highest_NQR_line_MHz": 237}, "Y": {"Vzz_1e21_V_per_m2": 9.24, "asymmetry": 0.0}, "Cu": {"Vzz_1e21_V_per_m2": -0.66, "asymmetry": 0.3, "Vzz_axis": "along c", "isotope": "63Cu", "quadrupole_coupling_size_MHz": 3.51, "highest_NQR_line_MHz": 1.78}, "O": {"Vzz_1e21_V_per_m2": 0.37, "asymmetry": 0.78, "isotope": "17O", "quadrupole_coupling_size_MHz": 0.232, "highest_NQR_line_MHz": 0.064}, "Te1": {"Vzz_1e21_V_per_m2": 9.9, "asymmetry": 0.0}, "Te2": {"Vzz_1e21_V_per_m2": 10.2, "asymmetry": 0.0}}}, "ground_state": {"method": "r²SCAN", "program": "dft", "energy_above_hull_meV_per_atom": 39, "magnetic_order": "antiferromagnetic"}, "notes_on_the_results": {"notes": ["By Löwdin's projections, Cu's d orbitals hold 9.86 electrons, and dxy + dx²−y² − (dxz + dyz)/2 − dz² is 0.00, with z along the axis of Vzz. These counts move charge from anions to cations, so they compare only between sites with like neighbours, and to about 0.03 electron. A positive imbalance makes Vzz more positive, but uneven p orbitals, which aren't counted, often outweigh it."]}, "run_times": {"this_property": ["r²SCAN single point with electric field gradients (16 atoms, 128 k-points, spin-polarised): 3.7 min on 4 vCPUs (Intel Xeon).", "r²SCAN single point (16 atoms, 128 k-points, spin-polarised): 1.8 min on 4 vCPUs (AMD EPYC).", "Together these used 22 vCPU-minutes."]}}